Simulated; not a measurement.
{"formula": "AlTi4N3", "space_group": "P6_3/mmc", "property": "dilute substitutional solute", "of": {"solute": "Fe"}, "method": {"name": "r²SCAN supercell, relaxed in a fixed cell and corrected for its strain", "program": "dft", "known_error": "In pure non-magnetic metals, plain r²SCAN missed 22 measured heats of solution by 0.13 eV on average and up to 0.5, 32 changes of volume by 0.6 Å³ and up to 3.8, with transition metals' the worst, and 18 bindings with a vacancy by 0.07 eV and up to 0.2, and all three heats at saturation were 0.3 to 0.7 eV too high; no compound was checked."}, "notes": ["One atom of Fe took the place of one of Al or Ti or N in a supercell of 144 atoms that repeats every 8.9 Å, and the atoms were relaxed in the fixed cell. Each of five unlike sites was calculated.", "An element's sites are numbered in the order in which the structure lists them."], "caution": "The crystal's structure or ground state is in some doubt; see the notes after the results.", "structure": {"cell": {"a": 2.98, "c": 23.405}, "sites": [["Al", "2c", "1/3", "2/3", 0.25], ["Ti", "4e", 0, 0, 0.1544], ["Ti", "4f", "1/3", "2/3", 0.0539], ["N", "2a", 0, 0, 0], ["N", "4f", "1/3", "2/3", 0.6052]], "relaxed_in": "r²SCAN", "starting_structure": "a measured one from the Crystallography Open Database"}, "values": {"replaces": "Al", "heat_of_solution_from_its_element_eV": 0.94, "chemical_potential_of_the_replaced_atom_for_that_heat_from_its_element_eV": -0.69, "heat_of_solution_at_saturation_eV": 1.01, "change_of_volume_Å3_per_solute_atom": -0.7, "solute_moment_μB": 3.0}, "ground_state": {"method": "r²SCAN", "program": "dft", "energy_above_hull_meV_per_atom": 0, "magnetic_order": "none"}, "notes_on_the_results": {"notes": ["Its heat of solution on Al is 0.94 eV, counted from ferromagnetic bcc Fe (space group Im-3m). That is for the growth of the host that favours the solute most, with a chemical potential, counted from the element at 0 K, of −0.69 eV for Al, in equilibrium with solid Ti₆N₅ from Alexandria and solid Ti₂AlN from the Materials Project. The heat would be 1.76 eV on Ti1, 2.82 eV on Ti2, 3.98 eV on N2 and 4.87 eV on N1, in the growth that favours each. So those differences needn't be site preferences. The Fe prefers the site of Al to that of Ti1 by 1.38 eV where the host is grown poorest in Al or N, and the site of Al to that of Ti1 by 0.55 eV where it is poorest in Ti. At saturation the heat on Al is 1.01 eV, with chemical potentials, counted from the elements at 0 K, of −0.04 eV for Fe and −0.65 eV for Al, in equilibrium with solid Ti₆N₅ from Alexandria, solid Fe₅Al (structure by analogy) and solid TiFe₂ (structure by analogy). That heat depends on how stable solid Ti₆N₅, solid Fe₅Al and solid TiFe₂ really are, for which only a predicted structure was used. The higher the heat at saturation, the less dissolves. r²SCAN puts the magnetic metal Fe too low in energy beside many of its compounds, so a heat that is counted from it may be some tenths of an eV too high, above all where the solute loses its moment.", "With the Fe on Al, relaxing moves the nearest atoms: 6 Ti by 0.01 Å inwards; 6 Al by 0.06 Å inwards. The Fe stays on the site, and as nearest neighbours has 6 Ti at 2.82 Å and 6 Al at 2.92 Å. By the cell's stress and the host's bulk modulus, each atom of Fe would shrink the crystal by 0.7 Å³, or 6% of a mean atom's volume. The Fe has a moment of 3.05 μB. A real solute's may fluctuate or be screened, which this calculation can't show, and its size and heat depend on it. The cell has a net moment of 3.42 μB, along the solute's.", "On Ti1 the Fe would change the volume by −1.5 Å³, has a moment of 2.94 μB, and has 3 N at 2.15 Å. On Ti2 it would change the volume by +0.0 Å³, has a moment of 3.28 μB, and has 6 N at 2.13 to 2.18 Å. On N2 it would change the volume by +10.8 Å³, ends 1.02 Å off the site, has next to no moment, and has 3 Ti at 2.06 Å. On N1 it would change the volume by +9.7 Å³, has next to no moment, and has 6 Ti at 2.19 Å.", "No site between the atoms was calculated. Each cell was relaxed again after the Fe had been pushed 0.3 Å off its place, so that no symmetry could hold it. That gained no more than 0.02 eV. A lower form may still have been missed. Zero-point motion and the entropy of vibrations are left out.", "The remaining notes are on the crystal's structure and ground state.", "The ground state's bands, in r²SCAN, touch or overlap only slightly, and that functional can close a real gap."]}, "run_times": {"this_property": ["Choice of a supercell, 2 runs: 2 s each on 16 vCPUs (AMD EPYC).", "r²SCAN single point (16 atoms, 1,323 k-points): 15 s on 4 vCPUs (AMD EPYC 9R45).", "r²SCAN single point, 12 runs: from 10 s (16 atoms, 1,323 k-points) to 8.8 min (144 atoms, 147 k-points, spin-polarised) on 16 vCPUs (AMD EPYC), summing to 45 min.", "r²SCAN relaxation in a fixed cell, 22 runs (144 atoms, 18 k-points): from 46 s (4 steps) to 17 min (spin-polarised, 9 steps) on 16 vCPUs (AMD EPYC), summing to 1.7 h.", "Together these used 39 vCPU-hours.", "Its runs, timed or not, include those on the perfect crystal, but not any shared ones behind its elements' energies and its competing phases."]}}